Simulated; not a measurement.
{"formula": "Gd2Ag2SeS3", "space_group": "Cm", "property": "orbital make-up of the electronic states", "method": {"name": "r²SCAN, with Löwdin's projections of the states", "program": "our DFT code", "known_error": "In our tests on 61 crystals, our DFT code and VASP agreed within 0.05 eV on a centre and 1 point on a share nine times in ten, but another choice of orbitals often changes a share by 10 to 60% of itself, and typically moves a centre by 0.1 eV, or by 0.3 for an early metal's d and 0.7 for a metal's p."}, "notes": ["Our DFT code projects the states on free atoms' orbitals, made orthogonal by Löwdin's method, and our own script averages over energy, so counts and shares are approximate.", "A shell's centre is the mean energy of the middle 80% of its filled states, over all its element's atoms, and its marks are the means around their 10% and 90% points. Its count includes its share of the bonds, so a formally empty shell has one too.", "r²SCAN puts Gd's filled 4f states about 3 eV too high, and its empty ones too low.", "Energies are from the valence-band top, and states are counted down to −12 eV, or −17 for Gd 5d, Se 4p and S 3p. A shell may have gaps between its marks, so its centre is a mean and needn't be a level. Weight in a distant band can pull a mark far out, and the centre too.", "The shares of the highest filled and the lowest empty state are means over any states that are degenerate with them. Those within 0.3 eV can differ, since a flatter band nearby can outweigh that state.", "The rest of the states lies in shells that aren't named, such as most elements' outer s, or in no orbital, as between the atoms. At the lowest empty state it is so large that the named shells are a poor description. Most metals' empty p shells aren't projected on, so their neighbours' counts and shares take in part of that weight.", "The d shell of Gd is wide enough to take in part of the neighbours' states, so its weight in the filled states can be too high.", "These states are calculated without spin–orbit coupling, which would split Gd 4f and Se 4p.", "The remaining notes are on the crystal's structure and ground state.", "The gap in r²SCAN is typically 20 to 30% too narrow, by our tests.", "r²SCAN can choose the wrong magnetic order, or give one to a crystal that really has none."], "structure": {"cell": {"a": 9.518, "b": 9.276, "c": 4.189, "beta": 90.95}, "sites": [["Ag", "4b", 0, 0.2504, 0], ["Gd", "2a", 0.2549, 0, 0.2551], ["Gd", "2a", 0.7401, 0, 0.7887], ["Se", "2a", 0.9508, 0, 0.2967], ["S", "2a", 0.5471, 0, 0.2756], ["S", "4b", 0.2483, 0.1999, 0.7597]], "relaxed_in": "r²SCAN", "starting_structure": "a calculated one from the Open Quantum Materials Database"}, "values": {"filled_shells": {"Ag 4d": {"electrons_per_atom": 9.8, "centre_eV": -3.64, "lower_mark_eV": -4.6, "upper_mark_eV": -1.8}, "Gd 5d": {"electrons_per_atom": 1.8, "centre_eV": null, "lower_mark_eV": null, "upper_mark_eV": -1.4}, "Gd 4f": {"electrons_per_atom": 7.1, "centre_eV": -5.01, "lower_mark_eV": -5.1, "upper_mark_eV": -4.8}, "Se 4p": {"electrons_per_atom": 4.7, "centre_eV": -2.48, "lower_mark_eV": -4.5, "upper_mark_eV": -0.7}, "S 3p": {"electrons_per_atom": 4.8, "centre_eV": -2.87, "lower_mark_eV": -4.7, "upper_mark_eV": -0.9}}, "shares_within_0.3_eV_of_the_valence_band_top_percent": {"S 3p": 47, "Se 4p": 27, "Ag 4d": 21, "Gd 5d": 1, "Gd 4f": 1, "the rest": 3}, "shares_within_0.3_eV_of_the_conduction_band_bottom_percent": {"Gd 5d": 44, "Gd 4f": 14, "S 3p": 5, "Se 4p": 2, "Ag 4d": 1, "the rest": 35}, "shares_of_the_highest_filled_state_percent": {"S 3p": 49, "Se 4p": 28, "Ag 4d": 21, "the rest": 2}, "shares_of_the_lowest_empty_state_percent": {"Gd 5d": 39, "S 3p": 4, "Gd 4f": 3, "Se 4p": 2, "Ag 4d": 1, "the rest": 51}}, "ground_state": {"method": "r²SCAN", "program": "our DFT code", "energy_above_hull_meV_per_atom": 24, "magnetic_order": "antiferromagnetic"}, "notes_on_the_results": {"notes": ["Part of Gd 5d lies far down, among the s bands, which pull its lower mark down to −12.2 eV, and can pull its centre too, which comes out at −3.99 eV, so neither is given as a value."]}, "run_times": {"this_property": ["Our DFT code, r²SCAN single point with density of states (16 atoms, 48 k-points, 567-point k-mesh for the density of states, spin-polarised): 7.0 min on 16 vCPUs (Intel Xeon)."]}}